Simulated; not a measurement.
{"formula": "CeSn3", "space_group": "Pm-3m", "property": "relaxed structure and ground state", "method": {"name": "r²SCAN0", "program": "dft", "in_general": "The crystal is relaxed with density functional theory in a plane-wave PAW code, using r²SCAN0, a hybrid of r²SCAN with a quarter of exact exchange, with spin. DFT starts from a learned potential's guess (PET-MAD or PET-OMat) where that lies near the starting structure, and from the starting structure too where the guess goes far. A few collinear magnetic orders are tried wherever a moment survives, and the relaxation keeps the starting symmetry unless such an order lowers it. All this is at 0 K, for perfectly ordered crystals, without zero-point energy, spin–orbit coupling, a Hubbard U or long-range dispersion forces. Here r²SCAN relaxes each crystal first and searches its magnetic orders. r²SCAN0 then relaxes it again on a coarser k-mesh, and its energy is corrected to the usual mesh by the change that r²SCAN shows between the two. In HSE06, where we tested it, that leaves an error of about 2 meV per atom in an insulator, and up to 20 in a metal. Where both functionals give a crystal no moments and a gap of over 0.15 eV, and r²SCAN shows that the coarser mesh displaces its structure, that is corrected in the same way.", "caveats": ["Elemental Ce has several states of the f electrons in r²SCAN0, and we haven't checked that the lowest is found. So a formation energy is less sure than usual."]}, "notes": ["Ce's 4f electrons are in the valence. Functionals often place such levels poorly, and we haven't tested r²SCAN0 on them.", "r²SCAN0 began from r²SCAN's result, and ran on a coarser k-mesh. Its energy is corrected to the usual mesh by the change that r²SCAN shows between the two, which in a metal leaves it uncertain by 5 to 20 meV per atom.", "Elemental Ce has several states of the f electrons in r²SCAN0, and we haven't checked that the lowest is found. So a formation energy is less sure than usual."], "structure": {"cell": {"a": 4.741}, "sites": [["Ce", "1a", 0, 0, 0], ["Sn", "3c", 0, 0.5, 0.5]], "relaxed_in": "r²SCAN0", "starting_structure": "a measured one from the Crystallography Open Database", "before_relaxation": {"space_group": "Pm-3m", "cell": {"a": 4.711}, "sites": [["Ce", "1a", 0, 0, 0], ["Sn", "3c", 0, 0.5, 0.5]]}}, "values": {"volume_Å3_per_atom": 26.65, "density_g_per_cm3": 7.73, "formation_energy_eV_per_atom": -0.562, "band_gap_eV": 0.0, "magnetic_order": "ferromagnetic", "net_spin_moment_μB_per_formula_unit": 1.02, "largest_atomic_spin_moment_μB": 1.01}, "measured": ["Measured at an unlisted temperature: a = 4.711 Å (Wyckoff, The Structure of Crystals, supplement to the second edition, 1935; COD 5910151). Cells that old were often given in kX units, and so may be 0.2% too short. The relaxed volume is 1.9% larger."], "notes_on_the_results": {"notes": ["Relaxed CeSn₃: space group Pm-3m, 4 atoms in the primitive cell, 26.65 Å³ per atom, 7.73 g/cm³", "Neighbours: Ce has 12 Sn at 3.35 Å [cuboctahedron]. Sn has 4 Ce at 3.35 Å and 8 Sn at 3.35 Å [cuboctahedron].", "Formation energy: −0.562 eV per atom, from distorted fcc Ce (space group I4/mmm, ferromagnetic in the lowest state that our search found in r²SCAN0) and grey Sn (space group Fd-3m).", "Magnetism: undecided, since r²SCAN0 can't rank its best parallel and opposed orders. The results here are for the one that is ferromagnetic, with a net moment of 1.02 μB per formula unit (μ₀M = 0.112 T). The moments within atomic spheres, whose radii are about 0.4 of each atom's shortest bond and so grow with it, are Ce 1.01 μB. r²SCAN searched the magnetic orders from five collinear starts, and its best with opposed spins was then relaxed in r²SCAN0 too. In r²SCAN0 that lies 3.4 meV per Ce above parallel spins, give or take 80 on these k-meshes, which is too little to rank them. In r²SCAN itself, the best order with opposed spins lies 0.8 meV per Ce above parallel spins.", "This order strains the crystal by up to 0.9%, which is averaged out in the structure above.", "r²SCAN had relaxed the crystal to 26.57 Å³ per atom.", "Band gap (r²SCAN0): none, so it is a metal."]}, "run_times": {"this_calculation": ["r²SCAN single point, 12 runs: from 6 s (4 atoms, 500 k-points, light settings) to 7.0 min (8 atoms, 432 k-points, spin-polarised) on 4 vCPUs, summing to 17 min.", "r²SCAN single point, 3 runs (8 atoms, spin-polarised): from 40 s to 1.7 min (both of those: 1,024 k-points) on 16 vCPUs, summing to 3.4 min.", "r²SCAN relaxation (4 atoms, 500 k-points, spin-polarised, 5 steps): 51 s on 4 vCPUs (AMD EPYC).", "r²SCAN relaxation, 3 runs (spin-polarised): from 37 s (4 atoms, 2,048 k-points, 4 steps) to 93 s (8 atoms, 1,024 k-points, 5 steps) on 16 vCPUs (AMD EPYC), summing to 2.8 min.", "r²SCAN0 single point, 4 runs (8 atoms, 128 k-points, spin-polarised): 2.8 to 37 min each on 16 vCPUs, summing to 65 min.", "PBEsol+U single point, 4 runs (8 atoms, 3×3×3 k-mesh, spin-polarised): 22 to 27 s each on 4 vCPUs (Intel Xeon), summing to 98 s.", "PBEsol+U search for the lowest filling of the orbitals, 2 runs (8 atoms, 3×3×3 k-mesh, spin-polarised, light settings): 30 to 49 s each on 4 vCPUs (Intel Xeon).", "r²SCAN0 relaxation, 2 runs (8 atoms, 128 k-points, spin-polarised): 10 min (4 steps) and 16 min (5 steps) on 16 vCPUs (AMD EPYC).", "Together these used 27 vCPU-hours."]}}